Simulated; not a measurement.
{"formula": "Ca8GaAl2", "space_group": "C2/m", "property": "electric field gradients and quadrupole couplings", "method": {"name": "r²SCAN", "program": "dft", "known_error": "These runs use the DFT code's usual PAW data, as the ground state did."}, "notes": ["The gradients are for atoms at rest. Vzz is the tensor's principal value of largest size. A coupling is the size of eQVzz/h, for the isotope's tabulated quadrupole moment Q (Stone, IAEA, INDC(NDS)-0833, 2021). A site's number counts its element's sites in the structure's order.", "The gradients are those of the magnetic state, whose order, uneven filling of the orbitals or slight distortion can give a site a gradient or an asymmetry that the structure's symmetry forbids. Where it makes a site's atoms differ, the largest is given. An NQR line leaves out the hyperfine field of that order, which would split it."], "caution": "Some of these results are doubtful; see the notes after them.", "values": {"sites": {"Ca1": {"Vzz_1e21_V_per_m2": 2.46, "asymmetry": 0.57, "isotope": "43Ca", "quadrupole_coupling_size_MHz": 2.43, "highest_NQR_line_MHz": 0.503}, "Ca2": {"Vzz_1e21_V_per_m2": -0.92, "asymmetry": 0.35, "isotope": "43Ca", "quadrupole_coupling_size_MHz": 0.912, "highest_NQR_line_MHz": 0.193}, "Ca3": {"Vzz_1e21_V_per_m2": 1.03, "asymmetry": 0.92, "isotope": "43Ca", "quadrupole_coupling_size_MHz": 1.02, "highest_NQR_line_MHz": 0.198}, "Ca4": {"Vzz_1e21_V_per_m2": 1.84, "asymmetry": 0.21, "isotope": "43Ca", "quadrupole_coupling_size_MHz": 1.81, "highest_NQR_line_MHz": 0.386}, "Ga": {"Vzz_1e21_V_per_m2": 2.89, "asymmetry": 0.08, "isotope": "69Ga", "quadrupole_coupling_size_MHz": 11.9, "highest_NQR_line_MHz": 5.98}, "Al": {"Vzz_1e21_V_per_m2": -1.38, "asymmetry": 0.63, "Vzz_axis": "along b", "isotope": "27Al", "quadrupole_coupling_size_MHz": 4.88, "highest_NQR_line_MHz": 1.37}}}, "structure": {"cell": {"a": 18.707, "b": 5.385, "c": 7.418, "beta": 110.46}, "sites": [["Ca", "4i", 0.0979, 0, 0.4384], ["Ca", "4i", 0.1625, 0, 0.9528], ["Ca", "4i", 0.297, 0, 0.7033], ["Ca", "4i", 0.4762, 0, 0.2128], ["Ga", "2a", 0, 0, 0], ["Al", "4i", 0.3217, 0, 0.3055]], "relaxed_in": "r²SCAN", "starting_structure": "a calculated one from the Alexandria database"}, "ground_state": {"method": "r²SCAN", "program": "dft", "energy_above_hull_meV_per_atom": 4, "magnetic_order": "ferromagnetic", "kind_of_order_is_decided_in_this_method": false}, "notes_on_the_results": {"notes": ["At Ca1, Ca2, Ca3, Ca4 and Ga, a coarser mesh of k-points may change the gradient by up to a quarter, or by 0.04 × 10²¹ V/m² where it is small.", "Where the asymmetry is near 1, Vzz's sign and axis say little.", "The remaining notes are on the crystal's structure and ground state.", "The magnetic order is undecided, since no order with opposed spins was tried. DFT often gives a metal weak moments that the real one lacks, so this one's may not be real."]}, "run_times": {"this_property": ["r²SCAN single point with electric field gradients (11 atoms, 576 k-points, spin-polarised): 2.6 min on 16 vCPUs (Intel Xeon).", "r²SCAN single point with electric field gradients on a coarser k-mesh as a check (11 atoms, 243 k-points, spin-polarised): 3.9 min on 4 vCPUs (Intel Xeon).", "Together these used 58 vCPU-minutes."]}}